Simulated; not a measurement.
{"formula": "Zr3ZnO", "space_group": "Cmcm", "property": "surface energy and work function", "of": {"face": "(0 0 1)", "terminations": ["ZrZn, with Zr at 1.80 Å beneath it as cut", "Zr, with O at 0.41 Å beneath it as cut"]}, "method": {"name": "r²SCAN on a slab", "program": "dft", "known_error": "In our r²SCAN tests, work functions were 0.2 eV too low on average and up to 0.7 (37 faces of 16 crystals), and five elements' mean surface energies within 21% of measurement; compounds' are untested."}, "notes": ["The surface stress is rough: in our test on one face of a metal, it went from 0.8 to 1.9 N/m with the mesh and the thickness.", "The cut breaks 26.1 Zr–Zr (3.22 to 3.61 Å), 15.7 Zr–Zn (2.83 to 2.94 Å) and 5.2 Zr–O (2.29 Å) bonds per nm², for the two new faces together.", "The slab's two sides differ, so its energy and stress are their means, and any pair of numbers is in the order of the terminations.", "The slab is bare and stoichiometric. A learned potential (PET-OMat) chose its cut and starting positions, from which r²SCAN relaxed it, with its middle held. A reconstruction may have been missed, and no other thickness was tried."], "values": {"mean_surface_energy_J_per_m2": 1.93, "work_function_eV": [3.81, 3.41], "mean_tensile_surface_stress_averaged_over_directions_N_per_m": 2.9, "outer_atoms_move_out_from_slab_middle_A": [{"Zr": -0.07, "Zn": 0.08}, {"Zr": -0.11}]}, "structure": {"cell": {"a": 3.402, "b": 11.254, "c": 8.848}, "sites": [["Zr", "4c", 0, 0.0522, 0.25], ["Zr", "8f", 0, 0.3696, 0.0459], ["Zn", "4c", 0, 0.7483, 0.25], ["O", "4a", 0, 0, 0]], "relaxed_in": "r²SCAN", "starting_structure": "a calculated one from the Open Quantum Materials Database", "slab": {"atoms": 20, "thickness_A": 17.7, "surface_cell": {"a": 3.4, "b": 5.88, "gamma": 73.2}}}, "ground_state": {"method": "r²SCAN", "program": "dft", "energy_above_hull_meV_per_atom": 0, "magnetic_order": "none"}, "run_times": {"this_property": ["The learned potential PET-OMat, first guess at the structure, which DFT may not use (10 atoms): 9 s on 4 vCPUs (Intel Xeon).", "The learned potential PET-OMat, screening and relaxations of candidate slabs, 3 runs (at most 112 atoms): from 35 s (1 face) to 4.0 min (14 faces) on 16 vCPUs (AMD EPYC), summing to 5.6 min.", "r²SCAN relaxation in a fixed cell, 2 runs (cell with vacuum): 5 s (50 atoms, 25 k-points, 6 steps) and 5 s (20 atoms, 121 k-points, 5 steps) on one H100 GPU.", "r²SCAN relaxation in a fixed cell (60 atoms, 30 k-points, cell with vacuum, 7 steps): 1.9 min on 16 vCPUs (Intel Xeon 6975P-C).", "r²SCAN single point, 4 runs: from 81 s (10 atoms, 2,048 k-points) to 4.9 min (50 atoms, 56 k-points, cell with vacuum) on 4 vCPUs (Intel Xeon 6975P-C), summing to 10 min.", "r²SCAN single point (60 atoms, 56 k-points, cell with vacuum): 1.8 min on 16 vCPUs (AMD EPYC).", "r²SCAN single point (20 atoms, 672 k-points): 4 s on one H100 GPU.", "Together these used 3.2 vCPU-hours and 14 s of an H100.", "These runs were for 3 cuts of its faces together."]}}